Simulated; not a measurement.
{"formula": "RbH2I3O9", "space_group": "P1", "property": "point defect", "of": {"defect": "Ca on Rb's site", "site": ["Rb", "1a", 0.2767, 0.63, 0.3044]}, "method": {"name": "r²SCAN supercell at one k-point, searched from several starting structures in PBEsol, corrected for its size, and set against HSE06's band edges", "program": "VASP 6.6.1, with our DFT code for the band edges and the permittivity, and pydefect 0.10.1 for the correction"}, "notes": ["This Ca has its usual valence at a charge of +1, so at −1 the last electrons may be trapped on the host's atoms beside it. Only the nearest neighbours are listed, so longer bonds may be left out. HSE06 often makes so wide a gap too narrow, by a few tenths of an eV or, in the widest, by over 2 eV, so levels may lie further from one edge or both than is given, and one just inside the true gap may be missed. The edges' error also passes into the formation energies of charged states, and of those with a shallow or localised carrier.", "The remaining notes are on the crystal's structure and ground state.", "The gap in r²SCAN is typically 20 to 30% too narrow, by our tests."], "caution": "Some of these results are doubtful; see the notes after them.", "values": {"host_band_gap_eV": 4.84, "stable_charges": [1, -1], "transition_levels": [{"charges": "+1/-1", "above_valence_band_eV": 2.93, "below_conduction_band_eV": 1.91}], "formation_energy_with_fermi_level_at_valence_band_top_eV": {"+1": -0.28, "0": 3.25, "-1": 5.58}, "formation_energy_with_fermi_level_in_mid_gap_eV": 2.14, "growth_for_these_energies": {"chemical_potentials_from_elements_at_0_K_eV": {"Ca": -8.43, "Rb": -4.15}, "in_equilibrium_with": ["solid H₂O from the Materials Project", "solid RbIO₃ from the Materials Project", "solid Ca(IO₃)₂·6H₂O from the Materials Project"]}}, "structure": {"cell": {"a": 7.482, "b": 7.591, "c": 8.245, "alpha": 77.96, "beta": 85.04, "gamma": 82.76}, "sites": [["Rb", "1a", 0, 0, 0], ["Rb", "1a", 0.2767, 0.63, 0.3044], ["H", "1a", 0.1271, 0.8703, 0.6398], ["H", "1a", 0.1652, 0.3113, 0.6815], ["H", "1a", 0.5654, 0.2275, 0.4782], ["H", "1a", 0.7156, 0.4057, 0.8189], ["I", "1a", 0.2992, 0.5148, 0.8151], ["I", "1a", 0.4918, 0.1343, 0.2321], ["I", "1a", 0.5409, 0.9434, 0.8007], ["I", "1a", 0.7482, 0.6876, 0.4878], ["I", "1a", 0.7844, 0.5016, 0.0652], ["I", "1a", 0.9771, 0.1483, 0.4664], ["O", "1a", 0.0022, 0.5773, 0.0563], ["O", "1a", 0.0472, 0.355, 0.5002], ["O", "1a", 0.1034, 0.0015, 0.6488], ["O", "1a", 0.1792, 0.6534, 0.6457], ["O", "1a", 0.2297, 0.287, 0.7861], ["O", "1a", 0.2734, 0.0584, 0.2426], ["O", "1a", 0.3763, 0.7886, 0.9009], ["O", "1a", 0.4482, 0.2426, 0.4249], ["O", "1a", 0.4534, 0.3532, 0.0944], ["O", "1a", 0.5212, 0.4798, 0.7162], ["O", "1a", 0.5509, 0.851, 0.4999], ["O", "1a", 0.5955, 0.0179, 0.985], ["O", "1a", 0.6788, 0.6124, 0.308], ["O", "1a", 0.7409, 0.7832, 0.7954], ["O", "1a", 0.7581, 0.1626, 0.5759], ["O", "1a", 0.8251, 0.2812, 0.2043], ["O", "1a", 0.8308, 0.3875, 0.8754], ["O", "1a", 0.9103, 0.8381, 0.3819]], "relaxed_in": "r²SCAN", "starting_structure": "a measured one from the Crystallography Open Database"}, "ground_state": {"method": "r²SCAN", "program": "our DFT code", "energy_above_hull_meV_per_atom": 0, "magnetic_order": "none"}, "notes_on_the_results": {"notes": ["Charges from +1 to −1 were calculated, in a supercell of 60 atoms whose images lie 10.0 Å apart. There, at one mean-value k-point, away from Γ, VASP relaxed 13 defect structures with PBEsol, and then, with r²SCAN, the best at each charge that the defect held. A relaxation stops, often at its first step in the second functional, once it is predicted to gain under 4 meV more in the first or 8 meV in the second, and that gain is counted. One that runs out of steps may have up to 50 meV left. The size correction (after Kumagai and Oba) uses a static permittivity of 6.9 to 14.0 by axis. Of two sites it is on the one that is lowest at a charge of +1, by 0.17 eV in PBEsol. Its other charges were started only there, and on another site its levels may differ.", "Aligned by the mean electrostatic potential, HSE06's valence-band top lies 0.56 eV below r²SCAN's, and its conduction-band bottom 0.33 eV above r²SCAN's, whose gap is 3.95 eV with the supercell's settings. These values leave out spin–orbit coupling, which narrows the ground state's gap by 0.10 eV. Unless it is said below, a deep level stays put while those edges move, so its depth changes by that edge's shift.", "The level (+1/−1) takes more than one electron at once (negative U), and there the charge 0 lies 0.59 eV higher.", "At a charge of +1, it has 6 O at 2.38 to 3.32 Å, where Rb had 10 O at 2.88 to 3.49 Å (of which 4 O are now 3.30 to 3.98 Å away), and lies 0.8 Å off the site. At a charge of −1, it has 7 O at 2.28 to 3.27 Å and 1 H at 2.64 Å, where Rb had 10 O at 2.88 to 3.49 Å (of which 4 O are now 3.63 to 4.62 Å away), and lies 1.4 Å off the site, and 2 O atoms have moved 0.6 to 0.8 Å off their sites.", "By these energies the crystal can't form from H₂, I₂ and O₂ at 1000 K and 1 bar (−0.71 eV for H, −1.06 eV for I and −1.10 eV for O), so the growth that needs the least of those gases is taken, whether or not it is the best.", "At a charge of −1 at least one starting structure didn't settle, or rearranged the whole cell, and is left out.", "With the Fermi level less than 0.28 eV above the valence-band top its energy is below zero, so it would form until it had pushed the Fermi level back."], "on_the_method": {"known_error": "Twenty donors' levels were 0.15 eV from measured ones on average, but the seven deeper than 0.1 eV were 0.4 off and the worst 1.4; formation energies were 0.5 eV off for Schottky and Frenkel pairs, nearly all in halides, and a like calculation of neutral oxygen vacancies was 0.8 eV off."}}, "run_times": {"this_property": ["Our DFT code, r²SCAN single point (30 atoms, 3×3×3 k-mesh): 15 s on 16 vCPUs (AMD EPYC).", "Our DFT code, HSE06 single point with band energies (30 atoms, 18 k-points, bands at 4 k-points): 5.5 min on 16 vCPUs (AMD EPYC).", "Our DFT code, r²SCAN single point with band energies (30 atoms, 48 k-points, bands at 4 k-points): 19 s on 16 vCPUs (AMD EPYC).", "Our DFT code, r²SCAN DFPT Γ-point phonons, permittivity and Born charges with their ground state (30 atoms, 3×3×3 k-mesh, further k-points of its own for the field's response): 2.9 min on 16 vCPUs (AMD EPYC).", "pydefect, finite-size charge corrections, 12 runs: 2 to 3 s each on 4 vCPUs (AMD EPYC), summing to 33 s.", "Its runs, timed or not, include those on the perfect crystal, and any on an element, but not those behind its hull of competing phases."]}}